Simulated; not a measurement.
{"formula": "GaAlO3", "space_group": "C2/m", "property": "Seebeck coefficient against doping and temperature", "of": {"carriers": "electrons"}, "method": {"name": "Boltzmann equation at a constant relaxation time, on HSE06's bands with spin–orbit coupling, as our own script fitted them to its levels and r²SCAN's", "program": "The DFT code and BoltzTraP2 26.3.1"}, "notes": ["BoltzTraP2 interpolated the bands from 334 k-points that symmetry leaves distinct, and misses further points near the edges by about 1 meV.", "Each mass is that of one parabolic band with as many electrons and the same conductivity or Seebeck coefficient.", "The values without an axis are for grains of all orientations side by side. In so low a symmetry the axes are the conductivity's principal ones, which are found anew at each doping and temperature.", "While one sign of carrier conducts, the coefficient depends on how the relaxation time changes with energy, and not on its length. The second set of values has scattering in proportion to the density of states, which in doped crystals missed measurements by more, nearly always falling short, and sometimes had the wrong sign.", "The highest power factor is sought among the dopings of 10¹⁷ to 10²¹ per cm³ that give the coefficient the carriers' own sign, and leave the Fermi level within 0.5 eV of the gap.", "Doping only moves the Fermi level in the static crystal's bands, which is crude at 10²¹ per cm³. Phonon drag and polarons are left out, and whether the crystal can be so doped or so heated isn't calculated.", "The remaining notes are on the crystal's structure and ground state.", "The gap in r²SCAN is typically 20 to 30% too narrow, by our tests."], "caution": "Some of these results are doubtful; see the notes after them.", "structure": {"cell": {"a": 12.003, "b": 2.954, "c": 5.724, "beta": 104.26}, "sites": [["Ga", "4i", 0.0915, 0, 0.2969], ["Al", "4i", 0.3399, 0, 0.1816], ["O", "4i", 0.1651, 0, 0.6174], ["O", "4i", 0.1751, 0, 0.0611], ["O", "4i", 0.4988, 0, 0.2409]], "relaxed_in": "r²SCAN", "starting_structure": "an ordered model of a disordered alloy, made by putting other elements into a structure from the Materials Project or the Crystallography Open Database and relaxing it with the learned potential PET-OMat"}, "values": {"net_doping_per_cm3": [1e+18, 1e+19, 1e+20, 1e+21], "seebeck_coefficient_microvolt_per_K": {"300 K": [-358, -172, -50, null], "600 K": [-448, -255, -94, null], "900 K": [-502, -306, -131, null]}, "seebeck_coefficient_with_scattering_by_density_of_states_microvolt_per_K": {"300 K": [-308, -132, -30, null], "600 K": [-399, -208, -62, null], "900 K": [-451, -257, -91, null]}, "seebeck_coefficient_by_axis_microvolt_per_K": {"best conducting": {"300 K": [-358, -172, -50, null], "600 K": [-448, -255, -95, null], "900 K": [-502, -307, -132, null]}, "second": {"300 K": [-358, -172, -50, null], "600 K": [-448, -254, -95, null], "900 K": [-502, -306, -132, null]}, "third": {"300 K": [-359, -173, -50, null], "600 K": [-449, -255, -94, null], "900 K": [-503, -307, -131, null]}}, "conductivity_over_relaxation_time_1e18_per_ohm_m_s": {"300 K": [0.079, 0.79, 7.4, null], "600 K": [0.077, 0.77, 7.3, null], "900 K": [0.075, 0.74, 7.1, null]}, "conductivity_over_relaxation_time_by_axis_1e18_per_ohm_m_s": {"best conducting": {"300 K": [0.087, 0.86, 8.1, null], "600 K": [0.084, 0.84, 8.0, null], "900 K": [0.082, 0.81, 7.8, null]}, "second": {"300 K": [0.076, 0.76, 7.0, null], "600 K": [0.074, 0.73, 6.9, null], "900 K": [0.071, 0.71, 6.8, null]}, "third": {"300 K": [0.075, 0.75, 7.0, null], "600 K": [0.073, 0.73, 6.9, null], "900 K": [0.071, 0.71, 6.8, null]}}, "fermi_level_above_the_conduction_band_bottom_eV": {"300 K": [-0.04, 0.03, 0.21, null], "600 K": [-0.14, -0.01, 0.2, null], "900 K": [-0.26, -0.07, 0.18, null]}, "conductivity_mass_in_electron_masses": {"300 K": [0.35, 0.36, 0.38, null], "600 K": [0.37, 0.37, 0.39, null], "900 K": [0.38, 0.38, 0.4, null]}, "seebeck_mass_in_electron_masses": {"300 K": [0.35, 0.35, 0.36, null], "600 K": [0.35, 0.35, 0.36, null], "900 K": [0.36, 0.36, 0.36, null]}, "highest_power_factor_over_relaxation_time_1e10_W_per_m_K2_s": {"300 K": 2.4, "600 K": 6.8, "900 K": 12}, "doping_at_that_power_factor_per_cm3": {"300 K": 2e+19, "600 K": 5e+19, "900 K": 9e+19}, "seebeck_coefficient_at_that_power_factor_microvolt_per_K": {"300 K": -130, "600 K": -133, "900 K": -136}, "gap_of_these_bands_eV": 5.14}, "ground_state": {"method": "r²SCAN", "program": "dft", "energy_above_hull_meV_per_atom": 2, "magnetic_order": "none"}, "notes_on_the_results": {"notes": ["The bands are r²SCAN's, corrected by a fit to HSE06's own levels at 60 k-points. Near the edges the fit misses a point that is left out of it by about 3 meV, on average.", "The bands have a gap of 5.14 eV, against a gap of 3.99 eV in r²SCAN with spin–orbit coupling.", "Within 0.3 eV of their bottom, the conduction bands have minima at Γ (one valley).", "A null Seebeck coefficient at one doping is where the Fermi level would lie over 0.5 eV beyond the gap, which wasn't calculated."], "on_the_method": {"known_error": "In our only tests with gaps over 1 eV in r²SCAN, on three oxides and TiCoSb, whose gaps reach 2.2 eV, it fell short of all 14 measured coefficients, typically by a third."}}, "run_times": {"this_property": ["r²SCAN+SOC single point with band energies, 5 runs (10 atoms, 96 k-points): from 6 s (bands at 42 k-points) to 14 s (bands at 182 k-points) on 16 vCPUs (AMD EPYC), summing to 46 s.", "Gaussian-process model of a hybrid's correction to the bands, 3 runs: 1 to 2 s each on 4 vCPUs (AMD EPYC), summing to 5 s.", "HSE06+SOC single point with band energies, 2 runs (10 atoms, 80 k-points, light settings): 41 s (bands at 18 k-points) and 47 s (bands at 14 k-points) on 16 vCPUs (AMD EPYC).", "BoltzTraP2, band interpolation and Boltzmann transport (10 atoms, 6 bands, 334 irreducible k-points): 10 s on 4 vCPUs (AMD EPYC).", "BoltzTraP2, band interpolation and search for valleys (10 atoms, 6 bands, 334 irreducible k-points): 6 s on 4 vCPUs (AMD EPYC).", "Together these used 37 vCPU-minutes."]}}